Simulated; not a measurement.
{"formula": "Ba4Ga3Sn", "space_group": "Pmm2", "property": "Mössbauer parameters", "of": {"nucleus": "119Sn"}, "method": {"name": "r²SCAN", "program": "dft", "known_error": "In our tests its isomer shifts missed 27 measured ones by 0.12 mm/s on average, and its splittings were typically a quarter off, and too large for tin(II)."}, "notes": ["The parameters are for atoms at rest. Velocities are for the γ ray of 23.87 keV. The splitting has the sign of eQVzz, for the excited level's tabulated quadrupole moment Q of −132 mb (Stone, IAEA, INDC(NDS)-0833, 2021).", "The hyperfine field rests on the calculated magnetic order, leaves out its orbital and dipolar parts, and isn't given as a value. At Sb in Pd₂MnSb it was 15% too large (Phys. Rev. C 13, OSTI 7362589).", "The isomer shift is against CaSnO₃ or SnO₂, from the density at the nucleus by a straight line that is fitted to the measured shifts of 27 sites. How well it ranks similar crystals hasn't been tested.", "Spin–orbit coupling is left out, which can move the gradients at and beside Sn. In our tests it moved some heavy elements' by next to nothing, and Bi's in Bi₂Se₃ by over half.", "The gradients are those of the magnetic state, whose order, uneven filling of the orbitals or slight distortion can give a site a gradient or an asymmetry that the structure's symmetry forbids.", "Where the asymmetry is near 1, the signs and Vzz's axis say little."], "caution": "The crystal's structure or ground state is in some doubt; see the notes after the results.", "values": {"sites": {"Sn": {"isomer_shift_mm_per_s": 1.94, "quadrupole_splitting_mm_per_s": 0.83, "Vzz_1e21_V_per_m2": -8.8, "asymmetry": 0.92, "Vzz_axis": "along b", "contact_hyperfine_field_T": null}}}, "structure": {"cell": {"a": 4.56, "b": 5.135, "c": 12.57}, "sites": [["Ba", "1a", 0, 0, 0], ["Ba", "1b", 0, 0.5, 0.4945], ["Ba", "1c", 0.5, 0, 0.7144], ["Ba", "1d", 0.5, 0.5, 0.219], ["Ga", "1a", 0, 0, 0.3043], ["Ga", "1b", 0, 0.5, 0.7865], ["Ga", "1c", 0.5, 0, 0.4082], ["Sn", "1d", 0.5, 0.5, 0.9206]], "relaxed_in": "r²SCAN", "starting_structure": "a calculated one from the Alexandria database"}, "ground_state": {"method": "r²SCAN", "program": "dft", "energy_above_hull_meV_per_atom": 75, "magnetic_order": "ferromagnetic", "kind_of_order_is_decided_in_this_method": false}, "notes_on_the_results": {"notes": ["At Sn the calculation gives a contact hyperfine field of +0.8 T, counted as positive along the crystal's net spin moment.", "By Löwdin's projections, Sn's valence shell holds 1.32 s and 2.97 p electrons, of which the p orbital along the axis of Vzz holds 1.09 electrons, and the two across it 0.94 each on average. These counts move charge from anions to cations, so they compare only between sites with like neighbours, and to about 0.03 electron. In our tests an imbalance of under 0.2 electron followed the gradient poorly. In a few test crystals an s electron was worth about +3.6 mm/s of shift, and a p electron −0.4.", "The remaining notes are on the crystal's structure and ground state.", "The magnetic order is undecided, since the lowest states are too close to rank with confidence. DFT often gives a metal weak moments that the real one lacks, so this one's may not be real."]}, "run_times": {"this_property": ["r²SCAN single point with electric field gradients, 2 runs (8 atoms, spin-polarised): 2.4 min (640 k-points) and 2.8 min (1,400 k-points) on 16 vCPUs (AMD EPYC).", "r²SCAN single point (8 atoms, 294 k-points, spin-polarised): 73 s on 16 vCPUs (AMD EPYC).", "Together these used 1.7 vCPU-hours."]}}